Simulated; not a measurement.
{"formula": "LaZnAsO", "space_group": "P4/nmm", "property": "large polarons", "method": {"name": "r²SCAN, by Fröhlich's model and Feynman's solution of it, from the band masses, the Born charges and the vibrations at Γ", "program": "dft", "known_error": "In our tests on six simple semiconductors and halides, the electrons' coupling lay within 20% of the value that follows from measurements in five (listed by Devreese, arXiv:cond-mat/0004497) and was half of it in CuCl (whose measured phonon we took from memory), and holes, edges of d or f bands and compounds of Pb, Bi or Po weren't tested."}, "notes": ["Spin–orbit coupling is left out. Where the edge is made of the p, d or f levels of As, it can change a mass severalfold, and the other values change with the mass.", "Masses are in electron masses, at the polar phonons' energy from each band edge, and α is the Fröhlich coupling. The model leaves out short-range forces, which can trap a carrier whatever its α."], "caution": "Some of these results are doubtful; see the notes after them.", "structure": {"origin_choice": 2, "cell": {"a": 4.09, "c": 9.109}, "sites": [["La", "2c", 0.25, 0.25, 0.3662], ["Zn", "2a", 0.75, 0.25, 0], ["As", "2c", 0.25, 0.25, 0.8314], ["O", "2b", 0.75, 0.25, 0.5]], "relaxed_in": "r²SCAN", "starting_structure": "a calculated one from the Materials Project"}, "values": {"electron_frohlich_coupling": 0.795, "electron_polaron_binding_meV": 29, "electron_polaron_mass_m_e": 0.29, "hole_frohlich_coupling": 1.19, "hole_polaron_binding_meV": 43, "hole_polaron_mass_m_e": 0.59, "mean_longitudinal_polar_phonon_meV": 36}, "ground_state": {"method": "r²SCAN", "program": "dft", "energy_above_hull_meV_per_atom": 0, "magnetic_order": "none"}, "notes_on_the_results": {"notes": ["ε∞ is 8.84 and ε₀ is 24.2, and 1/ε∞ − 1/ε₀, as a mean over directions, is 0.0723. The longitudinal polar modes that screen most lie between 13 and 63 meV. One mean stands for them only roughly.", "Electrons, at Γ: the conductivity mass is 0.24, and α uses ⟨√m⟩² = 0.28. Summed over the polar modes, α is 0.80, and with a mean phonon of 36 meV the length √(ħ/2mω) is 19.4 Å. The polaron is bound by 29.0 meV, and its mass is 0.29. With the band's anisotropy, the coupling is taken to add to the polaron's mass as α = 0.91 would in a round band. By direction and band, the masses run from about 0.17 to 1.1 or more, so one mass stands for them only roughly.", "Holes, at Γ: the conductivity mass is 0.45, and α uses ⟨√m⟩² = 0.64, over 2 bands. Summed over the polar modes, α is 1.19, and with a mean phonon of 36 meV the length √(ħ/2mω) is 12.9 Å. The polaron is bound by 43.5 meV, and its mass is 0.59. With the band's anisotropy, the coupling is taken to add to the polaron's mass as α = 1.45 would in a round band. By direction and band, the masses run from about 0.15 to 3.1 or more, so one mass stands for them only roughly.", "With so narrow a calculated gap, ε∞ and a light band's mass can be far off, and the polarons' values with them.", "The remaining notes are on the crystal's structure and ground state.", "At its size, the gap in r²SCAN is typically 20 to 40% too narrow, by our tests, and can be under half the real one."]}, "run_times": {"this_property": ["r²SCAN DFPT Γ-point phonons, permittivity and Born charges with their ground state (8 atoms, 144 k-points, 1,152-point k-mesh for the density and further k-points of its own for the field's response): 57 s on 16 vCPUs (AMD EPYC).", "r²SCAN single point with band energies (8 atoms, 144 k-points, bands at 49 k-points): 12 s on 4 vCPUs (AMD EPYC).", "Together these used 16 vCPU-minutes."]}}